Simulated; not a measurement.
{"material": "amorphous Si₇₀P₁₆Ge₁₄ oxide", "family": "silicate glasses and oxynitrides", "design": {"base": "Si", "second": "Ge", "second_percent": 14, "third": "P", "third_percent": 16, "fourth": null, "fourth_percent": 0, "nitrogen": 0}, "nominal_atomic_percent": {"Ge": 4.55, "O": 67.53, "P": 5.19, "Si": 22.73}, "method": "One cell of this glass, which learned potentials quenched from the melt and DFT then relaxed. One cell's values scatter about the glass's. Springs kept the hot anions from pairing. So fast a quench leaves more disorder than a real glass has, and the composition may really crystallise or unmix. VASP then calculated the cells in r²SCAN+rVV10 at one k-point, without spin. A cell counts as relaxed if no force is over 0.15 eV/Å. A learned potential proposes how the ions follow a strain or a field, and directions in which it slides are pinned. That can leave one cell's modulus a fifth too high. The moduli are Voigt's averages, an upper bound. Neighbours are counted within 1.32 times the cation's usual distance to its three nearest anions, and their means are over the cations. The mean bond length averages each kind of bond's median. The formation energy is from the elements' crystals and molecules, whose runs had their own cutoff and k-meshes, with no correction. The electrons' responses are plain r²SCAN's. The spectrum is of independent electrons on a finer mesh, with the empty bands raised by HSE06's shift. Tauc's line is fitted where α is 30,000 to 100,000 per cm, and no gap is given where it ends well below the cells' lowest transitions. The index is at 633 nm, from ε∞ in a finite field, with that spectrum's dispersion.", "check_against_measurements": {"summary": "Against measurements on dense films and bulk glasses of oxides and oxynitrides, this method's mean error, and its root-mean-square error in a change, were: density 1% low and 5% (45 cases); Young's modulus 18% low and 21% (29 cases); index 1% high and 3% (34 cases); dielectric constant κ 3% low and 37% (76 cases); Tauc gap 13% low and 23% (31 cases, and 1 with no value). Over amorphous materials of all sorts, they were 1% high and 2% for 50 bond lengths, and 1% high and 13% for 53 coordination numbers. No formation energy or thermal conductivity was compared.", "properties": {"density": {"bar": "met", "least_change_taken_as_resolved": "12%"}, "Young's modulus": {"bar": "missed, with an error in a change of 21% (23% among films), against a bar of 11% and 64% for predicting no change", "least_change_taken_as_resolved": "26%"}, "refractive index": {"bar": "missed, with an error in a change of 4.1% among films, against a bar of 3.5% and 19% for predicting no change", "least_change_taken_as_resolved": "7%"}, "dielectric constant κ": {"bar": "missed, with an error in a change of 37% (45% among films), against a bar of 15% and 90% for predicting no change", "least_change_taken_as_resolved": "57%"}, "Tauc gap": {"bar": "missed, with an error in a change of 23%, against a bar of 9% and 39% for predicting no change", "least_change_taken_as_resolved": "26%"}, "mean bond length": {"bar": "missed, with an error in a change of 2.7% among films, against a bar of 2% and 22% for predicting no change", "least_change_taken_as_resolved": "4%"}, "mean coordination number": {"bar": "missed, with an error in a change of 13% (15% among films), against a bar of 10% and 69% for predicting no change", "least_change_taken_as_resolved": "17%"}}}, "atoms_in_the_cell": {"Ge": 5, "O": 66, "P": 4, "Si": 23}, "density_g_per_cm3": 2.497, "youngs_modulus_gpa": 58.909, "mean_coordination": 4.031, "mean_bond_length_angstrom": 1.633, "formation_energy_ev_per_atom": -2.696, "static_dielectric_constant": 4.153, "refractive_index": 1.494, "tauc_gap_ev": 6.174, "bulk_modulus_gpa": 35.805, "shear_modulus_gpa": 24.029, "electronic_dielectric_constant": 2.208, "hse06_gap_between_levels_at_gamma_ev": 6.059, "failures": [], "structure_from_the_learned_potential": {"cubic_cell_side_angstrom": 11.334, "positions_angstrom": {"Ge": [[9.941, 1.675, 3.477], [11.141, 7.949, 8.017], [5.818, 8.897, 10.933], [4.273, 2.804, 11.083], [9.069, 6.42, 6.175]], "O": [[4.069, 8.172, 3.539], [4.023, 2.138, 1.32], [2.807, 11.018, 7.404], [0.561, 9.217, 7.024], [5.474, 5.167, 4.946], [4.9, 0.501, 5.411], [6.675, 10.735, 3.336], [8.338, 5.058, 7.471], [7.059, 7.925, 10.168], [11.273, 5.213, 9.551], [0.089, 1.837, 0.067], [11.225, 9.721, 4.634], [0.937, 6.655, 7.696], [6.83, 6.048, 0.689], [10.591, 7.995, 2.629], [8.698, 9.287, 3.934], [6.908, 0.912, 1.298], [3.045, 9.058, 5.73], [9.517, 4.989, 5.211], [4.114, 2.704, 7.965], [2.6, 6.737, 5.075], [1.484, 6.584, 2.693], [0.827, 4.85, 4.559], [10.156, 7.443, 5.181], [2.762, 2.78, 10.239], [2.029, 0.404, 1.158], [3.179, 0.838, 3.431], [3.242, 4.797, 3.46], [5.709, 4.504, 2.534], [2.144, 4.432, 8.304], [11.275, 10.551, 0.204], [7.22, 10.668, 5.817], [9.669, 10.295, 6.586], [11.097, 5.927, 0.883], [5.46, 1.968, 10.077], [7.441, 6.905, 5.663], [6.662, 9.587, 0.942], [3.311, 8.608, 8.409], [11.073, 0.78, 2.463], [0.976, 8.19, 0.676], [10.711, 2.708, 4.65], [4.832, 4.426, 0.036], [10.251, 2.39, 9.188], [0.537, 0.214, 6.168], [2.191, 9.757, 10.404], [8.948, 1.614, 11.251], [9.122, 6.303, 10.64], [8.835, 2.523, 2.418], [11.198, 8.611, 9.645], [6.646, 3.375, 8.128], [4.906, 10.108, 9.981], [4.845, 7.476, 5.884], [2.607, 1.763, 5.715], [9.568, 7.259, 7.701], [4.68, 2.812, 4.324], [6.968, 5.306, 9.594], [5.148, 9.895, 7.124], [6.132, 0.92, 7.697], [11.281, 4.251, 6.937], [7.173, 3.44, 0.663], [5.896, 5.675, 7.432], [1.589, 1.852, 8.068], [8.933, 0.559, 4.308], [4.596, 10.957, 1.608], [4.269, 7.973, 10.935], [9.958, 3.829, 11.287]], "P": [[3.667, 7.88, 4.908], [11.056, 10.21, 6.134], [10.167, 2.401, 10.636], [7.018, 4.861, 8.126]], "Si": [[10.401, 5.348, 10.891], [0.427, 0.54, 1.014], [6.205, 10.882, 1.818], [5.562, 2.186, 8.477], [0.709, 9.281, 10.862], [3.579, 9.101, 9.938], [6.125, 4.62, 1.003], [3.438, 0.72, 1.86], [1.872, 0.863, 6.835], [7.537, 6.46, 10.624], [0.689, 5.106, 8.105], [5.976, 6.323, 5.911], [3.569, 9.618, 7.176], [3.856, 1.496, 4.728], [7.925, 10.635, 4.374], [2.637, 2.944, 8.631], [2.004, 5.719, 3.927], [5.885, 11.181, 6.506], [10.137, 8.579, 4.07], [7.95, 2.115, 1.124], [4.744, 4.324, 3.795], [10.902, 4.181, 5.343], [0.341, 7.176, 1.74]]}}, "structure_relaxed_by_dft": {"cubic_cell_side_angstrom": 11.333, "positions_angstrom": {"Ge": [[9.937, 1.676, 3.471], [11.141, 7.956, 8.014], [5.817, 8.886, 10.92], [4.273, 2.812, 11.085], [9.06, 6.416, 6.191]], "O": [[4.071, 8.162, 3.545], [4.03, 2.139, 1.324], [2.805, 11.02, 7.406], [0.564, 9.229, 7.027], [5.473, 5.156, 4.967], [4.895, 0.492, 5.426], [6.671, 10.722, 3.326], [8.333, 5.063, 7.473], [7.054, 7.917, 10.142], [11.29, 5.218, 9.547], [0.076, 1.848, 0.074], [11.225, 9.721, 4.64], [0.941, 6.662, 7.68], [6.834, 6.055, 0.689], [10.604, 7.981, 2.644], [8.706, 9.288, 3.928], [6.911, 0.9, 1.286], [3.045, 9.067, 5.722], [9.508, 4.991, 5.207], [4.118, 2.7, 7.968], [2.581, 6.753, 5.074], [1.498, 6.57, 2.68], [0.82, 4.852, 4.558], [10.15, 7.451, 5.206], [2.76, 2.789, 10.239], [2.029, 0.418, 1.155], [3.19, 0.824, 3.433], [3.245, 4.789, 3.488], [5.704, 4.514, 2.538], [2.155, 4.438, 8.286], [11.27, 10.557, 0.201], [7.217, 10.658, 5.812], [9.678, 10.31, 6.588], [11.098, 5.931, 0.876], [5.465, 1.971, 10.085], [7.43, 6.906, 5.678], [6.66, 9.572, 0.935], [3.293, 8.603, 8.405], [11.07, 0.777, 2.462], [0.98, 8.198, 0.682], [10.704, 2.708, 4.649], [4.823, 4.44, 0.038], [10.265, 2.366, 9.179], [0.543, 0.214, 6.161], [2.193, 9.764, 10.407], [8.94, 1.625, 11.233], [9.126, 6.307, 10.628], [8.834, 2.52, 2.405], [11.204, 8.61, 9.646], [6.644, 3.378, 8.127], [4.903, 10.103, 9.971], [4.824, 7.467, 5.893], [2.609, 1.768, 5.713], [9.568, 7.258, 7.714], [4.694, 2.798, 4.32], [6.98, 5.29, 9.6], [5.144, 9.883, 7.132], [6.138, 0.916, 7.7], [11.279, 4.257, 6.935], [7.155, 3.439, 0.661], [5.892, 5.676, 7.452], [1.587, 1.855, 8.07], [8.925, 0.559, 4.297], [4.595, 10.951, 1.596], [4.266, 7.962, 10.931], [9.956, 3.83, 11.262]], "P": [[3.658, 7.882, 4.912], [11.06, 10.215, 6.134], [10.163, 2.402, 10.625], [7.017, 4.858, 8.133]], "Si": [[10.406, 5.352, 10.879], [0.427, 0.548, 1.01], [6.204, 10.871, 1.806], [5.568, 2.182, 8.482], [0.71, 9.286, 10.863], [3.574, 9.094, 9.937], [6.121, 4.631, 1.006], [3.44, 0.719, 1.858], [1.872, 0.869, 6.835], [7.539, 6.459, 10.619], [0.698, 5.114, 8.096], [5.964, 6.323, 5.926], [3.561, 9.616, 7.176], [3.861, 1.488, 4.729], [7.92, 10.63, 4.368], [2.638, 2.948, 8.629], [2.004, 5.717, 3.93], [5.888, 11.169, 6.515], [10.14, 8.572, 4.078], [7.941, 2.115, 1.113], [4.752, 4.316, 3.805], [10.895, 4.182, 5.342], [0.351, 7.172, 1.738]]}}, "run_times": ["melt and quench on the learned potential PET-MAD-S 1.6 (with VASP's single points, to correct its pressure), 6 runs (98 to 102 atoms): 4,239 to 5,712 s each on 4 vCPUs (AMD EPYC).", "r²SCAN+rVV10 relaxation in VASP, 6 runs (98 to 102 atoms): 316 to 818 s each on 16 vCPUs (AMD EPYC, Intel Xeon).", "r²SCAN response to a field in VASP, 4 runs (98 to 102 atoms): 970 to 2,002 s each on 16 vCPUs (AMD EPYC).", "r²SCAN response to a field in VASP (again, by damped steps, as the Born charges had missed their sum rule), 4 runs (98 to 102 atoms): 1,234 to 1,799 s each on 16 vCPUs (AMD EPYC).", "r²SCAN+rVV10 force constants in VASP, 4 runs (98 to 102 atoms): 503 to 1,126 s each on 16 vCPUs (AMD EPYC, Intel Xeon).", "r²SCAN+rVV10 elastic constants in VASP, 6 runs (98 to 102 atoms): 847 to 2,669 s each on 16 vCPUs (AMD EPYC, Intel Xeon).", "HSE06 levels in VASP, 4 runs (98 to 102 atoms): 104 to 223 s each on 16 vCPUs (AMD EPYC, Intel Xeon).", "r²SCAN optical spectrum in VASP, 4 runs (98 to 102 atoms): 386 to 437 s each on 16 vCPUs (AMD EPYC)."]}